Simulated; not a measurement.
{"defect": "one of the stack's own Si–Si bonds", "place": "1.1 Å into the Si from interface 2, Si(001) under nitrided SiO₂", "stack": "nitrided SiO₂ on Si(001)", "series": ["the bonds between two cations or two anions in one stack, in a stack of nitrided SiO₂ on Si(001)"], "model": "The clean cell has 262 atoms and is 12.2 × 12.2 Å in the plane. It repeats 18 Å of Si and 12 Å of amorphous SiO₂, with no vacuum. In the plane the Si has r²SCAN's lattice constant (a = 5.444 Å). The film is one small, fully bonded network of about 2.3 g/cm³, which stands in for the glass. It has six N atoms near interface 1 and three near interface 2, but its band edges and permittivity are taken as the pure oxide's. The channel's atoms with one, two and three bonds to O or N number 4, 4 and 2 at interface 1, and 4, 6 and 1 at interface 2. The cell is one of 48 networks that were annealed by switching bonds under a model of springs, with five H atoms on chosen sorts of site. The learned potential PET-MAD relaxed the lowest, and r²SCAN chose among eight for a low energy, a clean gap, a small field in the channel and a usual density. The cell was aged until 47 anneals and pushes with PET-MAD proposed nothing that r²SCAN put 0.01 eV lower. r²SCAN then relaxed its atoms and its period. A real interface has many local structures, and this is only one.", "method": "Plane-wave PAW DFT in our DFT code, with waves that fade out about a cutoff of 510 eV and end at 561, the one k-point (¼, ¼, ¼) and 0.01 eV of Gaussian smearing. The meta-GGA r²SCAN and the screened hybrid HSE06 each relaxed all the atoms, at a fixed lattice. The learned potential PET-MAD, which knows no charge, relaxed 44 starts near this site and proposed 10 forms. Rough neutral single points, and then the relaxed states' orbitals, suggested which charges could be stable with the Fermi level between about -1.6 and 2.7 eV on HSE06's scale below. No charge past ±4 was tried, nor past ±2 in a cell that differs from the clean one only by an O atom or an added H. r²SCAN relaxed the likeliest forms, and some that were built by rule, with the charge +2, +1 or 0. In each charge that it held, it also relaxed any new form among the lowest two that another learned potential found from those forms and 32 or more distortions. That search had two rounds, whose starts and forms are counted together, repeats included. The second had more and other distortions, and handed up to twice as many forms to r²SCAN. HSE06 relaxed the lowest of them and further starts, with the charge 0. Each charge's lowest state was then solved again, in every functional, with a free spin and a search for lower electronic states. A charge counts only if it stays at the defect. Its periodic images are removed by this study's own solution of Komsa and Pasquarello's model, with a Gaussian charge and a fitted dipole between layers of calculated permittivity, lined up at the far atoms. As a check, HSE06 relaxed each state again in a cell of twice the area, without that search. A layer's band edges are calculated apart, in the same functional on a k-mesh, and lined up by the potential at its inner atoms. They are the bulk material's, and lack a thin layer's confinement, though a monolayer's are those of the lone sheet. A crystal's have r²SCAN's shift from spin–orbit coupling, which nothing else has, and a glass's lie in the tails of its bands. No energy has vibrations or temperature.", "known_errors": "Against 10 measured levels of dangling bonds at Si and SiC under SiO₂, HSE06 was 0.58 eV off on average (28% of the gap). That failed our check, as it did no better between like cases than predicting no change. On Si its +1/0 levels were on average 0.31 eV too low (28%), and its 0/−1 levels 0.13 eV too high (12%). On SiC those of a C adatom over a second-layer C, which may not be the measured centre, were 2.01 eV too high (62%). Against 46 measured levels of main-group defects in bulk crystals, placed in the middle of such stacks' channels, HSE06 gave a value for 43, and was 0.13 eV off on average (7% of the gap). That missed our marks, but beat predicting no change between like cases. Against 24 measured levels of transition metals placed likewise, HSE06 was 0.18 eV off on average (13% of the gap). That passed our check. Against 9 measured levels in insulators, which are less surely assigned, HSE06 gave a value for 7, and was 0.54 eV off on average (8% of the insulator's calculated gap), mostly too low. That missed our marks, but beat predicting no change between like cases. Against 36 measured valence offsets at insulators, HSE06 was 0.73 eV off on average (36% of their size), mostly too low. That missed our marks, but beat predicting no change between like cases. HSE06's isotropic hyperfine couplings were a median of 22% from 9 measured ones. That missed our marks, but beat predicting no change between like cases. A 4×4 k-mesh moved r²SCAN's formation energies of seven defects by up to 0.03 eV (about 1%) in a stack on Si that is 12 Å wide, and a Si vacancy's by 0.18 eV (about 5%) in one of 11 Å. The search for forms had one round unless the method says two, and it can miss a lower one, above all in a glass. After one round, a harder search put some charge over 0.1 eV lower in r²SCAN in 18 of 70 random defects, by 0.55 eV on average (19% of those formation energies) and up to 1.3. After two, a third round did so in 8 of 50 others, by 0.47 eV on average (23% of those formation energies) and up to 1.0. A state with fewer than two unpaired electrons had our DFT code's light search for lower electronic states, and its standard one lowered none of 180 such states. In 139 defects, VASP's r²SCAN levels on the same structures differed by 0.02 eV on average (0.8% of the first layer's HSE06 gap).", "notes": ["The clean stack has this site as it stands, so the formation energies are only those of charging or reshaping it.", "Other charges were tried only in r²SCAN, which gave none that HSE06 took up. This cell can't show a shallow level."], "conventions": "Edges, levels and orbitals count from each functional's own valence edge of Si, where that layer comes nearest to the defect. A formation energy has the Fermi level there. Atoms keep their numbers in the clean stack. The near atoms' places count from the defect's centre, with z across the layers. Each is at its periodic image nearest that, so a bond may cross the cell's edge. An IAO charge is an atom's charge in our DFT code's intrinsic atomic orbitals.", "the_site_in_the_clean_stack_in_HSE06": {"atoms": [{"atom": "Si10", "bonds_angstrom": ["O 1.639", "Si 2.341", "Si 2.344", "Si 2.443"], "bond_angles_degrees": [107.8, 107.8, 108.8, 108.9, 110.7, 112.9], "iao_charge": 0.53}, {"atom": "Si11", "bonds_angstrom": ["O 1.672", "Si 2.344", "Si 2.394", "Si 2.445"], "bond_angles_degrees": [93.6, 97.7, 99.5, 108.7, 128.1, 132.6], "iao_charge": 0.54}]}, "band_edges_eV": {"HSE06": {"Si": {"valence": 0.0, "conduction": 1.13}, "amorphous SiO₂": {"valence": -3.77, "conduction": 3.7}}, "HISS": {"Si": {"valence": 0.0, "conduction": 1.41}, "amorphous SiO₂": {"valence": -4.27, "conduction": 4.27}}, "TASK": {"Si": {"valence": 0.0, "conduction": 1.0}, "amorphous SiO₂": {"valence": -3.57, "conduction": 4.93}}, "r²SCAN": {"Si": {"valence": 0.0, "conduction": 0.76}, "amorphous SiO₂": {"valence": -3.19, "conduction": 3.17}}, "G₀W₀ from HSE06, in the bulk crystal, on HSE06's scale, with no like correction to the defect's levels": {"known_error": "G₀W₀'s edges aren't shown to be better than the hybrids'. It has no vertex terms or vibrations, its gap of Si is 1.41 eV, or 26% over the 1.12 measured at room temperature, and a start from r²SCAN made seven crystals' gaps 6 to 15% narrower.", "Si": {"valence": -0.55, "conduction": 0.86}}}, "lowest held charges as the Fermi level rises through the gap of Si": {"HSE06": ["0"], "HISS": ["0"], "TASK": ["0"], "r²SCAN": ["0"]}, "charge_states": [{"charge": "0", "formation_energy_eV": {"HSE06": 0.0, "HISS": 0.0, "r²SCAN": 0.0}, "in_HSE06": {"net_spin_moment_mu_B": 0, "atoms": [{"atom": "Si10", "bonds_angstrom": {"O213": 1.639, "Si20": 2.341, "Si11": 2.344, "Si6": 2.443}, "bond_angles_degrees": [107.8, 107.8, 108.8, 108.9, 110.7, 112.9], "iao_charge": 0.53, "iao_charge_in_the_clean_stack": 0.53}, {"atom": "Si11", "bonds_angstrom": {"O134": 1.672, "Si10": 2.344, "Si22": 2.394, "Si29": 2.445}, "bond_angles_degrees": [93.6, 97.7, 99.5, 108.7, 128.1, 132.6], "iao_charge": 0.54, "iao_charge_in_the_clean_stack": 0.54}], "distances_across_the_defect_angstrom": {"Si10–Si11": 2.34}, "largest_move_of_a_host_atom_angstrom": {"within 5 Å": 0.0, "beyond": 0.01}, "included_correction_for_periodic_images_eV": 0.0, "near_atoms_angstrom": {"Si11": [0.74, -0.77, 0.48], "Si10": [-0.74, 0.77, -0.48], "O134": [1.41, -1.36, -0.94], "O213": [-0.36, 0.95, -2.07], "Si29": [-0.95, -1.67, 2.01], "Si20": [-0.56, 2.77, 0.72], "Si6": [-3.01, -0.12, -0.35], "Si22": [2.5, -0.35, 2.04], "Si18": [-2.89, -2.15, 0.81], "Si40": [-1.65, 0.22, 3.35], "Si1": [2.57, -2.46, -1.25], "Si27": [-2.34, 2.18, 2.16], "Si161": [-0.88, 1.24, -3.55], "O258": [-3.73, -0.38, -1.81], "O135": [1.95, -3.71, -0.43], "Si14": [4.42, 0.18, 0.8], "Si16": [-4.16, 1.53, 0.82], "O249": [-2.48, 1.04, -3.62], "Si8": [-0.8, 4.62, -0.75]}}, "change of HSE06's formation energy in a cell of twice the area, eV": 0.0}], "charges_tried_and_not_held": {"r²SCAN": {"+2": "a hole lay in the stack's own filled states, wholly or in part", "+1": "a hole lay in the stack's own filled states, wholly or in part"}}, "run_times": ["r²SCAN relaxation in our DFT code, 7 runs (262 atoms): 54 to 205 s each on 16 vCPUs (AMD EPYC, Intel Xeon).", "search of the defect's forms with the learned potential PET-MAD, 2 runs (262 atoms): 326 to 705 s each on 16 vCPUs (AMD EPYC, Intel Xeon).", "r²SCAN single point with a search for lower states in our DFT code, 2 runs (262 atoms): 115 to 194 s each on 16 vCPUs (AMD EPYC, Intel Xeon).", "r²SCAN rough single points on the proposed forms in our DFT code, 4 runs (262 atoms): 25 to 196 s each on 16 vCPUs (AMD EPYC, Intel Xeon).", "relaxations with a learned potential, and not DFT, 2 runs (262 atoms): 5 to 9 s each on one shared H100.", "HSE06 relaxation in our DFT code, 4 runs (262 to 524 atoms): 13 to 30 s each on one H200.", "HSE06 single point with a search for lower states in our DFT code, 2 runs (262 atoms): 32 to 33 s each on one H200.", "HISS single point with a search for lower states in our DFT code, 2 runs (262 atoms): 47 to 62 s each on one H200.", "TASK single point with a search for lower states in our DFT code, 2 runs (262 atoms): 135 to 422 s each on 16 vCPUs (AMD EPYC, Intel Xeon)."]}